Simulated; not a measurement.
{"what": "The least recoil energy that knocks Mo off a surface, as in sputtering and in the ion step of plasma atomic layer etching", "surface": "a monolayer of MoS₂, then modified (added H: 8 in the cell, or 5.7 per nm²)", "kick": "It's given to the Mo atom, along the outward normal.", "series": "Other records change the material, its ending, the modifier, its coverage, the kicked atoms or the angle.", "method": "Born–Oppenheimer molecular dynamics in plane-wave PAW DFT, with r²SCAN in VASP, a cutoff of 400 eV and no dipole correction. It has Γ alone, Gaussian smearing of 0.08 eV, whose free energy it follows, and the PAW files H, Mo and S.", "search": "The kicked atoms are given one common velocity, and the rest start still, at 0 K. Velocity Verlet moves them on VASP's forces, with no thermostat and a time step that keeps each move under about 0.1 Å. As bonds stretch, the electrons are solved again from spin-polarised starts, and a lower state is taken. A trial near the threshold then goes back to about where that state became the lower. The energy that it still gains is added to the outward motion of the kicked atoms and their ligands. A trial ends once the leading atom has turned back, or has come clear, with whatever it carries, by 2.5 Å more than the covalent radii's sum and at least 4 Å, or by 0.8 Å less once it's over the whole slab and pulled by under 0.2 eV/Å. One that does neither in 1.6 ps or 700 steps, or that nears the slab's next image, counts as not leaving. One that is clear counts as leaving if it has energy to spare. That is its kinetic energy along the normal, less the binding that remains and the numerical drift of the total energy, of which a hot molecule, or one with atoms that weren't kicked, is charged only its rise's share. The binding comes from the slab and the fragment calculated apart, each neutral and as it stands. Kicks are tried until one that takes it off and one that doesn't lie within 6%. That assumes that a stronger kick never does less, which can fail where the atom runs into others or can take them with it. Where that seemed likely, a weaker kick was tried too.", "limits": "This is one site and one direction, and counts only the first flight. What leaves is taken to be neutral, and the electrons stay in their lowest state that was found. Their total spin is free to change, which a real flight may be too quick for, and would then cost more. There are no vibrations, which would spread the threshold, and no spin–orbit coupling, which would lower it for a heavy open-shell atom. It isn't the ion energy at which sputtering begins, since an ion passes on only part of its energy, and that has to be turned outwards.", "check_against_measurements": "Three thresholds in r²SCAN were checked against electron-beam damage. A threshold's largest part is the energy to free an atom, which was checked by 24 elements' cohesive energies, without zero-point or spin–orbit terms. In r²SCAN those are a mean of 0.36 eV (6%) off, and the differences between elements 0.51 eV (25%), of which 94% have the right sign. The three thresholds meet the marks that were set beforehand, and those differences miss theirs, of 20%. Neither check has a surface of this sort, so it's unchecked.", "slab": "Mo₁₆H₈S₃₂, over 140 Å². The sheet has the bulk crystal's lattice, and hangs free. The modified layer is the lowest, in r²SCAN+rVV10 in our DFT code, of those that learned potentials proposed after 20,837 trial structures. A plasma leaves a layer that is less ordered, and often thicker. Its lattice is r²SCAN+rVV10's, from our DFT code. Its free atoms were relaxed in r²SCAN in VASP, to a largest force of 0.04 eV/Å.", "threshold_in_r²SCAN": {"eV": 10.4, "between_eV": [10.1, 10.66], "found": "as the middle of those two kicks, to within 2.7%", "the_Mo_leaves_just_above_it_as": "MoH"}, "the_kicked_atoms": {"about": "In r²SCAN, before the kick. Bonds are judged by distance, up to 1.25 times the covalent radii's sum, but none is counted between a compound's cations, and only one for an H on a non-metal. Bader's charges scatter by about 0.1 e between like atoms.", "kicked_mass_Da": 96.0, "depth_of_the_Mo_under_the_highest_atom_Å": 3.39, "bonds_to_the_rest_Å": {"Mo–S": [2.33, 2.34, 2.35, 3.14, 3.2], "Mo–H": [1.64, 1.9, 1.9]}, "in_the_way": "Going straight, a kicked Mo would pass 2.01 Å from S 40. They're 3.14 Å apart at rest, and their covalent radii sum to 2.59. So it probably has to squeeze past, and the threshold may not be a measure of its bonds alone.", "Bader_charges_e": {"the_kicked_Mo": 0.99, "mean_of_the_atoms_that_hold_it": {"H": -0.27, "S": -0.44}}, "the_slab's_gap_on_these_k_points_eV": 0.42}, "frozen_removal_energy": {"about": "The energy to take the kicked atoms far away with every atom frozen, theirs and the slab's, as single points on the r²SCAN structure. The slab and the free atoms are each neutral, and each the lowest that a few starting spins led to. The other methods start from r²SCAN's electronic states, and only rVV10 has long-range dispersion. Nothing relaxes, so it's more than a desorption energy.", "eV": {"r²SCAN": 9.42, "r²SCAN+rVV10": 9.74, "PBEsol": 11.1, "RPBE": 9.15, "HSE06": 9.2}, "the_methods": "agree that it costs energy", "spread_eV": 1.95, "spread_%_of_r²SCAN's": 20.7, "moments_in_r²SCAN_μB": {"free Mo": 6, "the slab that is left": 0.0}}, "least_energy_of_a_particle_that_could_give_the_kick": {"about": "By the kinematics of one elastic head-on collision, from the r²SCAN threshold. They hold only for one direct hit from behind the atom, as by an electron that has crossed a thin foil, and aren't thresholds for a plasma's ions.", "an_ion_eV": {"He": 67.5, "Ne": 18.1, "Ar": 12.5, "Kr": 10.4, "Xe": 10.6}, "an_electron_keV": 340.0}, "tests_of_the_method": {"The frozen removal energy in r²SCAN on a shifted 2×2 mesh": {"eV": 9.25, "difference_eV": -0.17, "difference_%": -1.8}}, "structure": {"about": "In Å, with atoms counted from 0.", "cell": [[12.693, 0.0, 0.0], [-6.346, 10.992, 0.0], [0.0, 0.0, 18.4]], "symbols": ["S", "S", "S", "S", "S", "S", "S", "S", "S", "S", "S", "S", "S", "S", "S", "S", "Mo", "Mo", "Mo", "Mo", "Mo", "Mo", "Mo", "Mo", "Mo", "Mo", "Mo", "Mo", "Mo", "Mo", "Mo", "Mo", "S", "S", "S", "S", "S", "S", "S", "S", "S", "S", "S", "S", "S", "S", "S", "S", "H", "H", "H", "H", "H", "H", "H", "H"], "positions": [[1.596, 0.907, 2.037], [0.012, 3.654, 2.029], [-1.588, 6.354, 2.007], [-3.172, 9.157, 2.036], [4.616, 0.832, 1.764], [3.147, 3.609, 2.088], [1.597, 6.376, 1.933], [-0.077, 9.19, 2.048], [8.116, 0.776, 1.842], [6.341, 3.836, 1.886], [4.756, 6.365, 2.042], [3.19, 9.147, 2.011], [11.114, 0.894, 2.03], [9.524, 3.637, 2.052], [7.941, 6.381, 2.042], [6.361, 9.135, 2.01], [-0.012, 1.822, 3.57], [-1.572, 4.545, 3.594], [-3.174, 7.297, 3.586], [-4.772, 10.055, 3.587], [3.262, 1.676, 3.628], [1.558, 4.633, 3.597], [0.05, 7.239, 3.593], [-1.676, 10.292, 3.621], [6.361, 1.765, 3.007], [4.793, 4.546, 3.629], [3.169, 7.29, 3.573], [1.594, 10.124, 3.595], [9.505, 1.75, 3.607], [7.894, 4.56, 3.626], [6.348, 7.314, 3.583], [4.786, 10.047, 3.573], [1.539, 0.903, 5.14], [0.01, 3.638, 5.139], [-1.589, 6.353, 5.173], [-3.208, 9.122, 5.16], [4.571, 0.819, 5.586], [3.112, 3.633, 5.162], [1.608, 6.39, 5.246], [-0.057, 9.183, 5.157], [8.115, 0.776, 5.418], [6.344, 3.846, 5.438], [4.745, 6.41, 5.134], [3.208, 9.144, 5.138], [11.142, 0.887, 5.123], [9.559, 3.644, 5.178], [7.947, 6.419, 5.14], [6.348, 9.137, 5.149], [6.337, 4.902, 6.305], [-1.509, 8.208, 3.603], [6.306, 1.63, 4.641], [7.812, 2.653, 3.845], [9.05, 0.212, 6.257], [3.621, 0.266, 6.393], [4.905, 2.641, 3.855], [1.593, 8.242, 3.576]], "held_atoms": [], "kicked_atoms": [24], "direction_of_the_kick": [0, 0, 1], "moves_of_over_0.2_Å_by_the_end_of_the_trial_at_10.66_eV": {"S 0": [-0.11, -0.01, 0.41], "S 1": [-0.04, -0.07, 0.53], "S 2": [-0.04, -0.02, 0.5], "S 3": [-0.15, -0.18, 0.38], "S 4": [0.1, -0.02, 0.64], "S 5": [-0.04, 0.04, 0.34], "S 6": [0.04, -0.06, 0.51], "S 7": [0.15, -0.04, 0.36], "S 8": [-0.04, 0.06, 0.43], "S 9": [0.06, -0.05, 0.52], "S 10": [0.03, 0.07, 0.41], "S 11": [0.06, -0.08, 0.5], "S 12": [0.04, -0.06, 0.47], "S 13": [0.1, 0.02, 0.5], "S 14": [-0.04, 0.02, 0.44], "S 15": [0.02, -0.02, 0.51], "Mo 16": [-0.01, -0.08, 0.53], "Mo 17": [-0.01, 0.0, 0.55], "Mo 18": [-0.1, -0.01, 0.52], "Mo 19": [0.05, 0.03, 0.47], "Mo 20": [-0.17, 0.19, 0.35], "Mo 21": [0.0, -0.13, 0.49], "Mo 22": [-0.11, -0.03, 0.41], "Mo 23": [0.1, -0.27, 0.29], "Mo 24": [-0.24, 0.22, 6.56], "Mo 25": [-0.09, 0.12, 0.34], "Mo 26": [0.1, 0.02, 0.53], "Mo 27": [0.08, -0.09, 0.33], "Mo 28": [0.15, 0.04, 0.45], "Mo 29": [0.1, 0.14, 0.4], "Mo 30": [0.02, -0.03, 0.53], "Mo 31": [0.01, -0.03, 0.49], "S 32": [0.07, 0.0, 0.48], "S 33": [-0.02, -0.06, 0.51], "S 34": [-0.02, 0.0, 0.53], "S 35": [0.02, 0.08, 0.4], "S 36": [0.4, 0.3, -0.07], "S 37": [0.01, -0.04, 0.4], "S 38": [-0.01, -0.03, 0.37], "S 39": [0.03, 0.0, 0.44], "S 40": [-0.26, 0.21, -0.14], "S 41": [0.1, -0.17, -0.15], "S 42": [0.03, -0.04, 0.56], "S 43": [0.01, 0.0, 0.5], "S 44": [0.04, -0.11, 0.56], "S 45": [-0.07, -0.05, 0.47], "S 46": [-0.04, 0.02, 0.63], "S 47": [0.01, 0.0, 0.42], "H 48": [-0.13, -0.54, 0.13], "H 49": [-0.15, -0.03, 0.42], "H 50": [-1.01, 0.94, 6.35], "H 51": [-0.73, -0.77, -2.06], "H 52": [-0.87, 0.78, 0.4], "H 53": [0.25, 0.74, -0.07], "H 54": [0.54, -0.11, -0.81], "H 55": [-0.02, -0.06, 0.5]}}, "run_times": ["r²SCAN relaxation in VASP (56 atoms): 2,072 s on 16 vCPUs (AMD EPYC).", "single point in VASP (r²SCAN), 8 runs (49 to 56 atoms): 96 to 596 s each on 16 vCPUs (AMD EPYC, Intel Xeon).", "single points of a free atom or molecule in VASP, in several spin states (r²SCAN), 5 runs (1 to 7 atoms): 184 to 260 s each on 16 vCPUs (AMD EPYC, Intel Xeon).", "a leg of a r²SCAN trajectory in VASP, 29 runs (56 atoms): 492 to 5,014 s each on 16 vCPUs (AMD EPYC, Intel Xeon).", "single points in VASP (r²SCAN, r²SCAN+rVV10, PBEsol, RPBE), 2 runs (55 to 56 atoms): 153 to 253 s each on 16 vCPUs (AMD EPYC).", "single points of a free atom or molecule in VASP, in several spin states (r²SCAN, r²SCAN+rVV10, PBEsol, RPBE) (1 atoms): 277 s on 16 vCPUs (AMD EPYC).", "r²SCAN single point in VASP, with Bader's charges by critic2 (56 atoms): 160 s on 16 vCPUs (AMD EPYC).", "single points in VASP (r²SCAN, HSE06), 2 runs (55 to 56 atoms): 288 to 932 s each on 16 vCPUs (AMD EPYC).", "single points of a free atom or molecule in VASP, in several spin states (r²SCAN, HSE06) (1 atoms): 234 s on 16 vCPUs (AMD EPYC)."]}